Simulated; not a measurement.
{"formula": "CaIrO3", "space_group": "Cmcm", "property": "the elastic constants, and the bulk, shear and Young's moduli", "method": {"name": "small strains, starting from the crystal as relaxed in optB86b-vdW", "program": "VASP 6.6.1", "run_in": "optB86b-vdW", "as_run": ["VASP strained the relaxed crystal, in optB86b-vdW."], "in_general": "The cell is strained slightly along each independent direction, its atoms are relaxed, and the elastic constants are read from the stresses, in the ground state's own method and magnetic order. The moduli are Hill's means for a dense polycrystal at 0 K. They say how a perfect crystal gives at first, and nothing of when it yields or breaks. Our DFT code, VASP or ABINIT gives the forces and stresses, and our own scripts fit the constants to them. Outside our DFT code they also relax the atoms, and they correct VASP's stress for its cutoff.", "caveats": ["The ground state's runs didn't search the filling of the open d or f shell, so a state of lower energy, perhaps with a gap, may have been missed."]}, "notes": ["VASP strained the relaxed crystal, in optB86b-vdW."], "structure": {"cell": {"a": 3.185, "b": 9.737, "c": 7.294}, "sites": [["Ca", "4c", 0, 0.2482, 0.25], ["Ir", "4a", 0, 0, 0], ["O", "4c", 0, 0.9221, 0.25], ["O", "8f", 0, 0.3731, 0.5502]], "relaxed_in": "optB86b-vdW", "starting_structure": "a measured one from the Crystallography Open Database"}, "values": {"bulk_modulus_in_GPa": 171, "shear_modulus_in_GPa": 76, "Young's_modulus_in_GPa": 199}, "notes_on_the_results": {"notes": ["Elastic constants in GPa (atoms relaxed under strains of about 2%, x along a and y in the plane of a and b): C₁₁ = 382, C₁₂ = 104, C₁₃ = 80.9, C₂₂ = 225, C₂₃ = 123, C₃₃ = 344, C₄₄ = 65.8, C₅₅ = 49.4, C₆₆ = 75.6.", "A polycrystal, by Hill's mean: bulk modulus 171 GPa, shear modulus 76.1 GPa, Young's modulus 199 GPa, Poisson's ratio 0.31."]}, "run_times": {"this_calculation": ["The learned potential PET-OMat, finite-difference Hessian to precondition DFT's relaxation, 7 runs (20 atoms): 11 to 14 s each on 4 vCPUs (AMD EPYC), summing to 83 s.", "VASP, optB86b-vdW relaxation in a fixed cell for the elastic constants, 7 runs (20 atoms, 1,296 k-points, spin-polarised): from 84 min (3 steps) to 4.6 h (4 steps) on 32 vCPUs (AMD EPYC), summing to 19 h.", "Together these used 621 vCPU-hours."]}}